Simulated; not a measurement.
{"formula": "CaCd5O6", "space_group": "C2/m", "property": "spin–orbit splittings at the band edges", "method": {"name": "r²SCAN with spin–orbit coupling", "program": "dft", "known_error": "In our tests on 11 semiconductors with no atom heavier than tellurium, r²SCAN's split-off energies were typically 5% under the measured ones (in Carrier and Wei, arXiv:cond-mat/0403409), while its gaps are usually too narrow, and its spin splittings have had only one test against measurement (Sakano et al., arXiv:1205.3005)."}, "notes": ["The bands, and so the gap, were made self-consistent with spin–orbit coupling, with no atom moved.", "The crystal has an inversion, which with time reversal keeps every level twofold, so no band's spins are split.", "Coordinates of k are in the reciprocal axes of the conventional cell.", "The remaining notes are on the crystal's structure and ground state.", "The gap of an oxide of Zn, Cd, In or tetravalent Sn in r²SCAN is often half the real one."], "values": {"r²SCAN_gap_without_the_coupling_eV": 0.79, "r²SCAN_gap_with_the_coupling_eV": 0.79, "valence_top_at": "near k = (0.44, 0, 0.35)", "conduction_bottom_at": "Γ", "valence_spin_splitting_meV": 0, "valence_spin_splitting_coefficient_α_eV_Å": 0, "conduction_spin_splitting_meV": 0, "conduction_spin_splitting_coefficient_α_eV_Å": 0}, "structure": {"cell": {"a": 5.777, "b": 10.01, "c": 5.776, "beta": 109.4}, "sites": [["Ca", "2a", 0, 0, 0], ["Cd", "2d", 0, 0.5, 0.5], ["Cd", "4g", 0, 0.3336, 0], ["Cd", "4h", 0, 0.1685, 0.5], ["O", "4i", 0.2508, 0, 0.7475], ["O", "8j", 0.2492, 0.3325, 0.7509]], "relaxed_in": "r²SCAN", "starting_structure": "a calculated one from the Open Quantum Materials Database"}, "ground_state": {"method": "r²SCAN", "program": "dft", "energy_above_hull_meV_per_atom": 0, "magnetic_order": "none"}, "notes_on_the_results": {"notes": ["Without the coupling, neither edge is a threefold level that lies clear of the other bands, so no split-off energy is given."]}, "run_times": {"this_property": ["r²SCAN+SOC single point with band energies (12 atoms, 96 k-points, with a search for the band edges over many further k-points): 12 s on 16 vCPUs (AMD EPYC)."]}}